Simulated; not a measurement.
{"formula": "AgZnGaF6", "space_group": "P-31c", "property": "lattice thermal conductivity", "of": {"temperature_K": 600}, "method": {"name": "the phonons' Boltzmann equation with three-phonon, four-phonon and isotope scattering, and wave-like tunnelling between branches, on forces from r²SCAN", "program": "The DFT code, phono3py 4.13 and FourPhonon 1.3, with our own scripts for the force constants", "known_error": "In our tests near 300 K, some in PBEsol, crystals that were too anharmonic for this method or had imaginary modes came out at 0.3 to 4 times the measured value."}, "notes": ["The crystal is taken as perfectly ordered, and any mixing of its elements on one kind of site, as in a solid solution, would usually lower the conductivity, and greatly if their masses differ widely.", "Wavevectors q are in the reciprocal axes of the conventional cell.", "The remaining notes are on the crystal's structure and ground state.", "r²SCAN puts Cu's and Ag's filled d levels too high, so such a compound's gap is typically 1 to 2 eV too narrow, and can close."], "caution": "Some of these results are doubtful; see the notes after them.", "structure": {"cell": {"a": 5.252, "c": 10.24}, "sites": [["Ag", "2b", 0, 0, 0], ["Zn", "2c", "1/3", "2/3", 0.25], ["Ga", "2d", "2/3", "1/3", 0.25], ["F", "12i", 0.019, 0.3823, 0.6467]], "relaxed_in": "r²SCAN", "starting_structure": "a calculated one from the Alexandria database"}, "values": {"conductivity_W_per_m_K": null}, "ground_state": {"method": "r²SCAN", "program": "dft", "energy_above_hull_meV_per_atom": 20, "magnetic_order": "none"}, "notes_on_the_results": {"notes": ["The conductivity isn't settled, since at 600 K the calculated widths of its phonons are on average 10.8% of their frequencies, and we trust this perturbation theory only up to 8%. The fitted force constants give no imaginary phonon.", "The solution itself came to 1.05 W/(m K), as a mean over directions. That and the figures below may be far off, and count as no values. In our tests, crystals that were too anharmonic mostly came out at 0.4 to 0.9 times their measured conductivities, but CuI at 4 times. The force constants were fitted to the forces in 78 randomly displaced supercells, with Born charges found by perturbation theory with r²SCAN.", "By direction, the solution came to 1.25 W/(m K) in the plane of a and b, and 0.65 along c.", "The heat capacity is 2.92 MJ/(m³ K). In displacements as large as classical thermal motion's, the cubic forces are 29% of the harmonic ones. The strongest bonds set that figure, which says little of a loosely held atom. Over all the modes, most of which carry little heat, the phonons' widths are on average 10.8% of their frequencies. Four-phonon collisions make 27% of the scattering of those that carry the heat.", "Half of the heat is carried by phonons below 45 cm⁻¹, and nine tenths below 215, in a spectrum that reaches 533. Half is carried by free paths of over 2.4 nm, in modes that hold 1.8% of the heat capacity. Half is carried by phonons that are faster than 1.8 km/s, and half by those that live longer than 1.5 ps. These medians follow whichever modes still carry the heat, so more scattering can raise them.", "By frequency, in steps of 50 cm⁻¹ from zero, the shares of the heat are 55, 23, 6, 4, 4, 1, 2 and 2%, with 4% above 400. By branch, counted from the lowest at each wavevector, the first 6 carry 14, 21, 15, 14, 6 and 3%, and the other 48 together 27%.", "These are the 8 modes with the largest shares of the heat on this mesh of 405 wavevectors, each with its number of equivalent wavevectors, its frequency, speed and lifetime, and their joint share: branch 3 at q = (1/9, 0, 0), ×6, 39 cm⁻¹, 4.6 km/s, 3.4 ps, 6.4%; branch 2 at q = (1/9, 0, 1/5), ×12, 20 cm⁻¹, 2.3 km/s, 6.6 ps, 5.0%; branch 4 at q = (1/9, 0, 1/5), ×12, 43 cm⁻¹, 4.2 km/s, 1.9 ps, 4.8%; branch 1 at q = (1/9, 0, 1/5), ×12, 18 cm⁻¹, 1.8 km/s, 7.8 ps, 3.6%; branch 2 at q = (1/9, 0, 0), ×6, 19 cm⁻¹, 2.3 km/s, 6.5 ps, 3.1%; branch 3 at q = (0, 0, 1/5), ×2, 20 cm⁻¹, 3.1 km/s, 10 ps, 2.3%; branch 5 at q = (1/9, 0, 2/5), ×12, 53 cm⁻¹, 3.3 km/s, 1.5 ps, 1.8%; branch 1 at q = (1/9, 0, 0), ×6, 12 cm⁻¹, 1.4 km/s, 10 ps, 1.8%. The modes nearest Γ also stand for the longer waves that the mesh misses, so their shares, and those of the lowest frequencies, depend on the mesh. The four-phonon rates are sampled at random, so the lifetime and share of a mode that is scattered mostly that way can be far off.", "It would be 21% higher without four-phonon scattering, the same with one isotope of each element, and the same by relaxation times. Tunnelling between modes gives 48% of it, or 0.51 W/(m K), which is left out of the shares of the heat above. Our own correction for the longest sound waves, which phono3py's mesh samples poorly, gives 6% of the conductivity. In grains of 100 nm, whose walls scatter every phonon, it is 1.02 W/(m K), or 97% as much. That includes 0.51 W/(m K) of tunnelling, which was calculated again with the walls' scattering added to the modes' widths. Of the heat in those grains, tunnelling aside, half is carried below 47 cm⁻¹ and nine tenths below 233, and the lowest three branches carry 48%. With tunnelling, the conductivity within such a grain is 1.21 W/(m K) along a, 1.21 along b and 0.63 along c. Tunnelling isn't calculated again for the mean values without four-phonon scattering and with one isotope of each element, but is held at 0.51 W/(m K).", "By the fitted force constants, the lowest optical mode at Γ is 47 cm⁻¹, moving the atoms mostly perpendicular to c, with 46% of its kinetic energy on F, 27% on Ga and 27% on Zn; and the lowest mode of the waves that double the cell, at A, is 29 cm⁻¹, moving the atoms mostly perpendicular to c, with 34% of its kinetic energy on F, 25% on Ag, 21% on Ga and 20% on Zn. Under 40 cm⁻¹ the fit can be off by tens of cm⁻¹, and can hide a weak instability. A mode can be low because its atoms are heavy, so these shares needn't show which atom is held most loosely.", "At 600 K its phonons are strongly damped. Heat then also shifts their frequencies, which is left out, and can change the value by a third or more.", "A separate calculation of its harmonic spectrum, by frozen waves, found no imaginary mode at its own wavevectors."]}, "run_times": {"this_property": ["Drawing of randomly displaced supercells: 2 s on 4 vCPUs (AMD EPYC).", "r²SCAN single point, 76 runs: from 6 s (54 atoms, 2×2×2 k-mesh) to 23 s (90 atoms, 6 k-points) on 16 vCPUs (AMD EPYC), summing to 15 min.", "r²SCAN single point, 6 runs (54 atoms, 6 k-points): 15 to 18 s each on 4 vCPUs (AMD EPYC), summing to 99 s.", "r²SCAN DFPT permittivity and Born charges with their ground state (18 atoms, 75 k-points, further k-points of its own for the field's response): 22 s on 16 vCPUs (AMD EPYC).", "phono3py and FourPhonon, phonon Boltzmann transport with three-phonon scattering and randomly sampled four-phonon processes, after a fit of force constants to given forces (18 atoms, 405 three-phonon q-points): 3.6 min on 16 vCPUs (AMD EPYC).", "Together these used 5.3 vCPU-hours."]}}